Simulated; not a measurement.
{"formula": "Sr2Co(BO3)2", "space_group": "C2/m", "property": "shifts of the vibrations at Γ with pressure", "method": {"name": "harmonic modes at Γ, from force constants by displacements in r²SCAN+U, in cells with 2% less and more volume, with the shape and atoms relaxed, in the same magnetic order", "program": "The DFT code, with our own scripts for the modes and their slopes", "known_error": "We haven't tested a magnet's slopes against measurement, but in 14 insulators without moments, half of 62 measured slopes, all under 10 cm⁻¹ per GPa, were met within 0.4."}, "notes": ["A Grüneisen parameter is −d ln ν/d ln V, and a slope is that times the frequency over the bulk modulus, both at zero pressure and 0 K.", "In our tests, two codes' Grüneisen parameters differed by up to 0.15 for lines above 170 cm⁻¹, and mostly by up to 0.4 for those from 90 to 150, and none under 90 was compared. For a line near 90 cm⁻¹ that pressure softens fast, they were −5.9 and −4.4.", "Polar modes are taken at their transverse frequencies.", "The magnetic order lowers the symmetry, and so splits some lines. Their means are given.", "The cell's angles change too, so the axes' changes needn't add up to the volume's.", "The remaining notes are on the crystal's structure and ground state.", "In our tests on oxides, the gap in r²SCAN with a U missed measured ones by 0.5 eV on average, and was about as often too wide as too narrow.", "r²SCAN+U can choose the wrong magnetic order, or give one to a crystal that really has none."], "caution": "Some of these results are doubtful; see the notes after them.", "values": {"highest_mode_slope_cm-1_per_GPa": 4.9, "highest_mode_gruneisen_parameter": 0.42, "least_gruneisen_parameter_of_modes_from_50_cm-1": -0.14, "modes": [{"frequency_cm-1": 111, "symmetry": "Bg", "allowed_in": "Raman", "gruneisen_parameter": 4.0, "slope_cm-1_per_GPa": 4.2, "kinetic_energy_and_motion": "Sr 61%, O 36%"}, {"frequency_cm-1": 121, "symmetry": "Ag", "allowed_in": "Raman", "gruneisen_parameter": 1.4, "slope_cm-1_per_GPa": 1.6, "kinetic_energy_and_motion": "Sr 74%, O 22%"}, {"frequency_cm-1": 147, "symmetry": "Ag", "allowed_in": "Raman", "gruneisen_parameter": 1.5, "slope_cm-1_per_GPa": 2.1, "kinetic_energy_and_motion": "Sr 86%"}, {"frequency_cm-1": 158, "symmetry": "Bu", "allowed_in": "infrared", "gruneisen_parameter": 2.9, "slope_cm-1_per_GPa": 4.2, "kinetic_energy_and_motion": "Sr 46%, O 26%, Co 24%"}, {"frequency_cm-1": 158, "symmetry": "Au", "allowed_in": "infrared", "gruneisen_parameter": 2.1, "slope_cm-1_per_GPa": 3.2, "kinetic_energy_and_motion": "Sr 46%, Co 27%, O 24%"}, {"frequency_cm-1": 168, "symmetry": "Bg", "allowed_in": "Raman", "gruneisen_parameter": 1.9, "slope_cm-1_per_GPa": 3.1, "kinetic_energy_and_motion": "O 61%, Sr 36%"}, {"frequency_cm-1": 173, "symmetry": "Bu", "allowed_in": "infrared", "gruneisen_parameter": 2.05, "slope_cm-1_per_GPa": 3.3, "kinetic_energy_and_motion": "Co 66%, Sr 29%"}, {"frequency_cm-1": 207, "symmetry": "Au", "allowed_in": "infrared", "gruneisen_parameter": 1.43, "slope_cm-1_per_GPa": 2.8, "kinetic_energy_and_motion": "O 72%, Co 27%; turns BO₃ groups"}, {"frequency_cm-1": 210, "symmetry": "Bg", "allowed_in": "Raman", "gruneisen_parameter": 1.1, "slope_cm-1_per_GPa": 2.2, "kinetic_energy_and_motion": "O 95%; turns BO₃ groups"}, {"frequency_cm-1": 217, "symmetry": "Ag", "allowed_in": "Raman", "gruneisen_parameter": 1.45, "slope_cm-1_per_GPa": 3.0, "kinetic_energy_and_motion": "O 59%, Sr 36%"}, {"frequency_cm-1": 223, "symmetry": "Bu", "allowed_in": "infrared", "gruneisen_parameter": 2.37, "slope_cm-1_per_GPa": 5.0, "kinetic_energy_and_motion": "O 60%, Sr 23%; shifts BO₃ groups"}, {"frequency_cm-1": 245, "symmetry": "Bg", "allowed_in": "Raman", "gruneisen_parameter": 1.79, "slope_cm-1_per_GPa": 4.1, "kinetic_energy_and_motion": "O 92%; turns BO₃ groups"}, {"frequency_cm-1": 260, "symmetry": "Au", "allowed_in": "infrared", "gruneisen_parameter": 1.67, "slope_cm-1_per_GPa": 4.1, "kinetic_energy_and_motion": "O 76%, Co 17%"}, {"frequency_cm-1": 260, "symmetry": "Ag", "allowed_in": "Raman", "gruneisen_parameter": 1.68, "slope_cm-1_per_GPa": 4.1, "kinetic_energy_and_motion": "O 89%"}, {"frequency_cm-1": 260, "symmetry": "Bu", "allowed_in": "infrared", "gruneisen_parameter": 1.18, "slope_cm-1_per_GPa": 2.9, "kinetic_energy_and_motion": "O 67%, Co 27%"}, {"frequency_cm-1": 303, "symmetry": "Bu", "allowed_in": "infrared", "gruneisen_parameter": 1.86, "slope_cm-1_per_GPa": 5.3, "kinetic_energy_and_motion": "O 54%, Co 41%; stretches Co–O"}, {"frequency_cm-1": 338, "symmetry": "Au", "allowed_in": "infrared", "gruneisen_parameter": 1.79, "slope_cm-1_per_GPa": 5.7, "kinetic_energy_and_motion": "O 88%; turns BO₃ groups"}, {"frequency_cm-1": 340, "symmetry": "Ag", "allowed_in": "Raman", "gruneisen_parameter": 1.71, "slope_cm-1_per_GPa": 5.5, "kinetic_energy_and_motion": "O 82%, B 18%; shifts BO₃ groups"}, {"frequency_cm-1": 569, "symmetry": "Au", "allowed_in": "infrared", "gruneisen_parameter": 0.36, "slope_cm-1_per_GPa": 1.9, "kinetic_energy_and_motion": "O 90%; bends BO₃ groups"}, {"frequency_cm-1": 573, "symmetry": "Bg", "allowed_in": "Raman", "gruneisen_parameter": 0.28, "slope_cm-1_per_GPa": 1.5, "kinetic_energy_and_motion": "O 92%; bends BO₃ groups"}, {"frequency_cm-1": 596, "symmetry": "Ag", "allowed_in": "Raman", "gruneisen_parameter": 0.44, "slope_cm-1_per_GPa": 2.5, "kinetic_energy_and_motion": "O 92%; bends BO₃ groups"}, {"frequency_cm-1": 612, "symmetry": "Bu", "allowed_in": "infrared", "gruneisen_parameter": 0.51, "slope_cm-1_per_GPa": 3.0, "kinetic_energy_and_motion": "O 90%; bends BO₃ groups"}, {"frequency_cm-1": 732, "symmetry": "Bu", "allowed_in": "infrared", "gruneisen_parameter": -0.14, "slope_cm-1_per_GPa": -1.0, "kinetic_energy_and_motion": "B 81%, O 18%; bends BO₃ groups"}, {"frequency_cm-1": 781, "symmetry": "Ag", "allowed_in": "Raman", "gruneisen_parameter": 0.05, "slope_cm-1_per_GPa": 0.4, "kinetic_energy_and_motion": "B 79%, O 21%; bends BO₃ groups"}, {"frequency_cm-1": 934, "symmetry": "Bu", "allowed_in": "infrared", "gruneisen_parameter": 0.5, "slope_cm-1_per_GPa": 4.4, "kinetic_energy_and_motion": "O 100%; stretches B–O symmetrically"}, {"frequency_cm-1": 943, "symmetry": "Ag", "allowed_in": "Raman", "gruneisen_parameter": 0.51, "slope_cm-1_per_GPa": 4.5, "kinetic_energy_and_motion": "O 100%; stretches B–O symmetrically"}, {"frequency_cm-1": 1179, "symmetry": "Bg", "allowed_in": "Raman", "gruneisen_parameter": 0.52, "slope_cm-1_per_GPa": 5.8, "kinetic_energy_and_motion": "B 75%, O 25%; stretches B–O antisymmetrically"}, {"frequency_cm-1": 1211, "symmetry": "Au", "allowed_in": "infrared", "gruneisen_parameter": 0.54, "slope_cm-1_per_GPa": 6.2, "kinetic_energy_and_motion": "B 77%, O 23%; stretches B–O antisymmetrically"}, {"frequency_cm-1": 1235, "symmetry": "Ag", "allowed_in": "Raman", "gruneisen_parameter": 0.36, "slope_cm-1_per_GPa": 4.2, "kinetic_energy_and_motion": "B 75%, O 25%; stretches B–O antisymmetrically"}, {"frequency_cm-1": 1257, "symmetry": "Bu", "allowed_in": "infrared", "gruneisen_parameter": 0.42, "slope_cm-1_per_GPa": 4.9, "kinetic_energy_and_motion": "B 75%, O 25%; stretches B–O antisymmetrically"}], "bulk_modulus_GPa": 106, "percent_change_of_axes_for_1_percent_of_volume": {"a": 0.28, "b": 0.17, "c": 0.51}}, "structure": {"cell": {"a": 9.06, "b": 5.142, "c": 6.119, "beta": 118.11}, "sites": [["Sr", "4i", 0.2077, 0, 0.6862], ["Co", "2a", 0, 0, 0], ["B", "4i", 0.4407, 0, 0.2377], ["O", "4i", 0.2721, 0, 0.1599], ["O", "8j", 0.0285, 0.269, 0.2752]], "relaxed_in": "r²SCAN+U (U = 2.3 eV on Co)", "starting_structure": "a calculated one from the Open Quantum Materials Database"}, "ground_state": {"method": "r²SCAN+U", "program": "dft", "energy_above_hull_meV_per_atom": 0, "magnetic_order": "antiferromagnetic"}, "notes_on_the_results": {"notes": ["Those differ slightly, which adds to the error of any difference between the runs, and can by itself fail a check.", "A separate calculation of its harmonic spectrum, by frozen waves, found no imaginary mode at its own wavevectors."]}, "run_times": {"this_property": ["r²SCAN+U relaxation in a fixed cell, 9 runs (22 atoms, 160 k-points, spin-polarised): from 30 s (2 steps) to 1.8 min (5 steps) on 16 vCPUs (AMD EPYC), summing to 8.9 min.", "r²SCAN+U finite-difference Γ-point phonons with their ground state (22 atoms, 48 k-points, spin-polarised): 79 min on 16 vCPUs (AMD EPYC).", "r²SCAN+U finite-difference Γ-point phonons with their ground state, 2 runs (22 atoms, 48 k-points, spin-polarised): 7.0 to 7.9 min each on 16 vCPUs (AMD EPYC).", "Together these used 27 vCPU-hours."]}}